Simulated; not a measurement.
{"formula": "K2Pd3Se4", "space_group": "Fddd", "property": "electric field gradients and quadrupole couplings", "method": {"name": "r²SCAN+rVV10", "program": "dft", "known_error": "In our tests on 74 crystals, 83 quadrupole couplings of various elements lay typically 10% from the measured ones, and within 25% four times in five, though small ones can be far off."}, "notes": ["The gradients are for atoms at rest. Vzz is the tensor's principal value of largest size. A coupling is the size of eQVzz/h, for the isotope's tabulated quadrupole moment Q (Stone, IAEA, INDC(NDS)-0833, 2021). A site's number counts its element's sites in the structure's order."], "caution": "Some of these results are doubtful; see the notes after them.", "values": {"sites": {"K": {"Vzz_1e21_V_per_m2": -0.88, "asymmetry": 0.87, "Vzz_axis": "towards a neighbouring Se", "isotope": "39K", "quadrupole_coupling_size_MHz": 1.28, "highest_NQR_line_MHz": 0.715}, "Pd1": {"Vzz_1e21_V_per_m2": null}, "Pd2": {"Vzz_1e21_V_per_m2": null}, "Se": {"Vzz_1e21_V_per_m2": -3.2, "asymmetry": 0.87}}}, "structure": {"origin_choice": 2, "cell": {"a": 6.32, "b": 10.888, "c": 25.973}, "sites": [["K", "16g", 0.125, 0.125, 0.5513], ["Pd", "8a", 0.125, 0.125, 0.125], ["Pd", "16g", 0.125, 0.125, 0.3741], ["Se", "32h", 0.1189, 0.2922, 0.0609]], "relaxed_in": "r²SCAN+rVV10", "starting_structure": "a calculated one from the Materials Project"}, "ground_state": {"method": "r²SCAN+rVV10", "program": "dft", "energy_above_hull_meV_per_atom": 0, "magnetic_order": "none"}, "notes_on_the_results": {"notes": ["In 10²¹ V/m², Vzz comes out as −5.12 (asymmetry 0.94) at Pd1 and +4.49 (asymmetry 0.65) at Pd2. That isn't given as a value, since it's what is left of large parts that cancel, on which our codes have disagreed.", "Where the asymmetry is near 1, Vzz's sign and axis say little.", "The remaining notes are on the crystal's structure and ground state.", "An estimate puts this formula's other structure higher. It rests on a stored DFT result in the DFT code's r²SCAN, shifted by a fit to the scale of the DFT code's r²SCAN+rVV10. Only the shift depends on a structure that a learned potential relaxed.", "At its size, the gap in r²SCAN+rVV10 is typically 20 to 40% too narrow, by our tests, and can be under half the real one."]}, "run_times": {"this_property": ["r²SCAN+rVV10 single point with electric field gradients (18 atoms, 96 k-points): 19 s on 16 vCPUs (AMD EPYC)."]}}